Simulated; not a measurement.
{"material": "amorphous SiO₂/largely crystalline HfO₂ with an oxide layer of 75% Ba and 25% Sc", "family": "dipole layers between amorphous silica and largely crystalline hafnia", "design": {"dopant": "Ba", "codopant": "Sc", "share": 25}, "added_cations_1e14_per_cm2": {"Ba": 5.44, "Sc": 1.81}, "method": "Learned potentials made this structure. NEP89 quenched the two films, and PET-MAD relaxed them, and then, with every mass set to 25 u, melted the middle of the stack at 5000 K, held it at 3200 K for 4.5 ps, cooled it to 1400 K in 9 ps and then to 100 K, and relaxed it. r²SCAN at 500 eV (PAW, Γ point, dipole correction) then relaxed it for up to 12 steps, towards 0.12 eV/Å. Atoms tagged 0 stayed where the potentials put them, and those tagged 2 moved as one body. The undoped stacks' and crystalline oxides' values were calculated beforehand in the DFT code, with the same PAW files. A threshold shift is the vacuum step of a blank, which is the same stack with a layer of HfO₂, less this stack's.", "check_against_measurements": "This method missed its check: for six elements, differences between mean shifts were 0.32 V off, where 0.25 was allowed and predicting no change gives 0.44. That supports a large change's direction, and not its size. The other quantities are unchecked. No measured shift was compared for Ba. Measured with Sc alone, in other stacks: −0.05 V for a whole film of its oxide, with fixed charge taken out (Adachi et al., ECS Transactions 11(4), 157, 2007).", "limits": "There is no silicon channel, gate metal or fixed charge, and the layer was put at the interface by hand. The potentials have no explicit long-range electrostatics. PET-MAD's energies favour large dipoles more than r²SCAN's do, so it probably exaggerates differences between layers. The slab's free faces can set its gap. The melt's height is fixed by an assumed volume for each oxide, which the added thickness mostly repeats.", "note": "This is one small glass. Its step scatters from glass to glass by 0.6 to 1.2 V, depending on the layer, so only the mean of many is a prediction. A state's shares are as the DFT code divides it among the atoms, and another division would give other shares.", "zero_of_the_shifts": "The blank only adds HfO₂ to HfO₂, which should shift nothing, yet its vacuum step lies 0.26 ± 0.05 V from that of the stack with no layer, for an unknown cause. So the zero of these shifts is unsure by about that much, and those from the blank were mostly more negative than the measured ones.", "threshold_shift_of_all_cells_V": {"mean": -1.13, "standard_error": 0.088, "cells": 126, "mean_from_the_stack_with_no_layer": -0.873}, "r2SCAN": {"vacuum_step_hafnia_less_silica_eV": 0.359, "slab_gap_eV": 3.525, "highest_filled_state_shares": {"Si": 0.0, "O": 0.95, "Hf": 0.05, "Ba": 0.0, "Sc": 0.0}, "lowest_empty_state_shares": {"Si": 0.22, "O": 0.69, "Hf": 0.0, "Ba": 0.09, "Sc": 0.0}, "threshold_shift_V": -1.867, "largest_force_left_eV_per_angstrom": 0.045, "dopants": {"Ba": {"effective_coordination_number": 5.41, "oxygen_bond_angstrom": 2.719, "share_of_its_oxygens_on_Si": 0.75, "share_of_its_oxygens_on_Hf": 0.36}, "Sc": {"effective_coordination_number": 5.77, "oxygen_bond_angstrom": 2.108, "share_of_its_oxygens_on_Si": 0.27, "share_of_its_oxygens_on_Hf": 0.82}}, "Si_O_Si_bridges": 42, "oxygens_on_one_Si": 12, "O_O_bonds": 0}, "structure_from_the_learned_potentials": {"cell_angstrom": [10.5, 10.5, 29.0], "elements": "Si O O O O O O Si O Si O O Si O Si Si O O O O O O O Si O Si Si Si O Si O O Si O Si O O O Si Si O O O O O O Si Si O O O O O O Si Si O O O O O Si Si O O O O Si O Si O Si O Hf Hf O Hf Hf Hf O O Hf Hf O O Hf Hf O Hf O O O O O O O Hf O Hf Hf O O O Hf O O O O O O Hf O O Hf O O O Hf O O O Hf O O O Hf O Hf O O O O O O O Hf Hf O Hf Hf O O O O Ba O Ba Ba O O O O Sc O Ba Sc Ba O O Ba O", "tags": "00010101010100010110011010101001110000010110100111100011001011001011111012222121222122121121212221111221221122111111122222211221112121211221211111111111111111111", "positions_angstrom": [[4.192, 7.309, 6.185], [10.113, 2.678, 6.861], [5.676, 0.878, 5.063], [0.135, 1.143, 15.243], [7.445, 2.252, 6.569], [6.226, 6.602, 11.772], [2.158, 2.069, 6.34], [5.56, 9.986, 10.739], [2.629, 6.923, 5.958], [0.312, 0.403, 11.932], [1.363, 6.406, 8.286], [3.167, 5.168, 12.505], [7.486, 5.762, 8.52], [6.693, 7.176, 8.407], [5.198, 10.013, 5.882], [8.35, 0.31, 9.722], [8.448, 8.192, 6.319], [7.54, 5.176, 10.029], [5.16, 4.274, 10.971], [10.499, 6.681, 5.918], [5.989, 3.708, 5.196], [3.096, 2.629, 11.07], [2.422, 4.798, 10.202], [3.377, 1.341, 7.136], [7.614, 0.057, 15.432], [1.363, 6.176, 6.658], [5.562, 7.785, 12.69], [5.959, 2.256, 5.946], [5.929, 9.334, 12.186], [1.162, 3.162, 7.022], [6.44, 9.789, 6.904], [4.021, 3.133, 16.272], [2.441, 6.295, 9.611], [9.431, 0.413, 10.931], [8.837, 1.728, 7.166], [5.156, 6.067, 5.826], [8.263, 9.516, 8.722], [6.666, 4.734, 7.566], [5.213, 7.354, 9.024], [0.86, 2.279, 14.286], [4.788, 8.552, 5.279], [4.946, 2.935, 13.828], [1.971, 7.136, 10.938], [4.737, 2.256, 7.046], [1.647, 7.053, 13.684], [1.644, 3.34, 8.577], [6.424, 5.077, 5.972], [3.998, 2.227, 14.919], [4.251, 0.4, 10.792], [0.633, 3.777, 14.676], [0.29, 1.889, 12.709], [8.926, 6.031, 7.836], [8.643, 1.626, 8.774], [3.774, 10.405, 6.552], [3.559, 4.191, 11.23], [6.574, 5.007, 11.416], [4.245, 7.67, 7.783], [7.83, 5.786, 5.471], [5.351, 8.747, 9.792], [1.404, 4.589, 6.335], [4.126, 6.39, 9.725], [5.815, 7.512, 15.768], [8.938, 6.659, 6.326], [8.978, 0.225, 6.554], [0.327, 9.715, 12.946], [2.813, 1.052, 8.633], [7.351, 4.172, 12.503], [2.922, 1.205, 10.259], [1.54, 0.568, 10.838], [2.597, 6.758, 12.464], [6.862, 0.438, 10.419], [8.029, 9.513, 7.112], [7.738, 1.565, 19.84], [9.523, 1.413, 23.51], [4.275, 9.246, 22.409], [0.776, 7.807, 23.933], [6.024, 1.411, 23.51], [4.223, 2.941, 18.422], [9.523, 6.662, 23.509], [4.274, 1.53, 19.966], [2.525, 8.129, 22.116], [7.773, 9.249, 22.412], [2.524, 6.659, 23.506], [4.271, 4.221, 20.149], [0.771, 5.366, 23.875], [0.774, 3.995, 22.407], [0.819, 3.005, 18.805], [7.769, 5.369, 23.882], [2.516, 0.398, 19.773], [0.761, 8.361, 16.354], [7.775, 2.561, 23.936], [0.648, 9.5, 20.038], [6.024, 2.881, 22.121], [2.433, 1.811, 18.257], [7.775, 7.81, 23.937], [4.273, 7.807, 23.935], [7.773, 3.999, 22.41], [2.424, 4.306, 18.263], [9.525, 5.784, 19.791], [6.02, 0.399, 19.811], [7.994, 2.576, 16.507], [2.524, 2.879, 22.115], [4.272, 2.558, 23.934], [4.29, 8.213, 18.626], [7.769, 0.12, 23.885], [9.512, 0.16, 21.925], [5.809, 1.555, 17.968], [7.739, 6.746, 19.982], [0.776, 2.557, 23.934], [2.52, 0.155, 21.924], [2.554, 5.66, 19.8], [9.569, 7.212, 18.277], [6.034, 9.53, 18.339], [7.851, 3.103, 18.535], [2.623, 9.553, 18.263], [6.228, 7.772, 14.134], [5.875, 6.978, 18.291], [0.775, 9.245, 22.408], [9.523, 8.134, 22.121], [6.019, 0.158, 21.925], [0.771, 0.116, 23.877], [4.274, 3.996, 22.408], [2.521, 5.405, 21.923], [4.232, 6.792, 20.129], [9.575, 4.301, 18.377], [6.024, 6.659, 23.509], [6.018, 5.408, 21.923], [6.009, 5.617, 19.78], [9.096, 9.896, 17.907], [7.349, 7.574, 16.328], [4.274, 0.116, 23.88], [2.624, 7.002, 18.118], [6.025, 8.132, 22.121], [0.856, 6.765, 19.954], [9.512, 5.409, 21.924], [9.101, 0.914, 16.48], [9.475, 0.303, 19.777], [9.524, 2.883, 22.121], [2.524, 1.41, 23.507], [0.903, 8.185, 18.337], [4.274, 5.365, 23.879], [7.753, 4.264, 20.266], [0.768, 1.525, 20.178], [0.818, 4.273, 20.335], [2.379, 5.419, 15.773], [7.822, 9.535, 20.266], [9.482, 8.092, 14.713], [0.036, 3.542, 10.314], [4.644, 0.745, 15.172], [6.096, 4.172, 18.231], [4.931, 6.176, 15.694], [9.728, 1.796, 18.24], [5.904, 0.037, 16.544], [3.948, 7.708, 12.647], [6.578, 4.428, 15.326], [7.717, 8.106, 18.438], [6.855, 1.481, 13.203], [4.819, 8.715, 16.287], [2.473, 1.859, 14.346], [2.468, 9.523, 14.94], [4.288, 9.5, 20.267]]}, "structure_after_r2SCAN": {"cell_angstrom": [10.5, 10.5, 29.0], "elements": "Si O O O O O O Si O Si O O Si O Si Si O O O O O O O Si O Si Si Si O Si O O Si O Si O O O Si Si O O O O O O Si Si O O O O O O Si Si O O O O O Si Si O O O O Si O Si O Si O Hf Hf O Hf Hf Hf O O Hf Hf O O Hf Hf O Hf O O O O O O O Hf O Hf Hf O O O Hf O O O O O O Hf O O Hf O O O Hf O O O Hf O O O Hf O Hf O O O O O O O Hf Hf O Hf Hf O O O O Ba O Ba Ba O O O O Sc O Ba Sc Ba O O Ba O", "tags": "00010101010100010110011010101001110000010110100111100011001011001011111012222121222122121121212221111221221122111111122222211221112121211221211111111111111111111", "positions_angstrom": [[4.192, 7.309, 6.185], [10.113, 2.678, 6.861], [5.676, 0.878, 5.063], [0.132, 1.054, 15.097], [7.445, 2.252, 6.569], [6.158, 6.625, 11.52], [2.158, 2.069, 6.34], [5.521, 10.005, 10.685], [2.629, 6.923, 5.958], [0.262, 0.316, 11.849], [1.363, 6.406, 8.286], [3.182, 5.166, 12.458], [7.486, 5.762, 8.52], [6.693, 7.176, 8.407], [5.198, 10.013, 5.882], [8.302, 0.314, 9.703], [8.448, 8.192, 6.319], [7.562, 5.126, 9.996], [5.164, 4.226, 10.887], [10.499, 6.681, 5.918], [5.989, 3.708, 5.196], [3.023, 2.608, 11.07], [2.469, 4.763, 10.162], [3.377, 1.341, 7.136], [7.595, -0.194, 15.156], [1.363, 6.176, 6.658], [5.528, 7.759, 12.53], [5.959, 2.256, 5.946], [5.931, 9.312, 12.095], [1.162, 3.162, 7.022], [6.44, 9.789, 6.904], [3.969, 3.014, 15.996], [2.449, 6.263, 9.588], [9.355, 0.34, 10.914], [8.837, 1.728, 7.166], [5.156, 6.067, 5.826], [8.263, 9.516, 8.722], [6.666, 4.734, 7.566], [5.213, 7.354, 9.024], [0.824, 2.185, 14.128], [4.788, 8.552, 5.279], [4.84, 2.898, 13.517], [1.924, 7.095, 10.884], [4.737, 2.256, 7.046], [1.605, 7.006, 13.584], [1.644, 3.34, 8.577], [6.424, 5.077, 5.972], [3.96, 2.139, 14.629], [4.204, 0.395, 10.803], [0.579, 3.693, 14.453], [0.208, 1.807, 12.587], [8.926, 6.031, 7.836], [8.643, 1.626, 8.774], [3.774, 10.405, 6.552], [3.576, 4.146, 11.225], [6.547, 5.006, 11.344], [4.245, 7.67, 7.783], [7.83, 5.786, 5.471], [5.314, 8.8, 9.7], [1.404, 4.589, 6.335], [4.121, 6.392, 9.706], [5.738, 7.373, 15.545], [8.938, 6.659, 6.326], [8.978, 0.225, 6.554], [0.302, 9.611, 12.834], [2.813, 1.052, 8.633], [7.33, 4.271, 12.493], [2.88, 1.188, 10.258], [1.484, 0.524, 10.755], [2.583, 6.744, 12.39], [6.8, 0.481, 10.341], [8.029, 9.513, 7.112], [7.626, 1.373, 19.56], [9.414, 1.215, 23.199], [4.166, 9.049, 22.098], [0.667, 7.61, 23.622], [5.915, 1.214, 23.199], [4.112, 2.765, 18.139], [9.414, 6.465, 23.198], [4.155, 1.356, 19.669], [2.416, 7.932, 21.805], [7.664, 9.052, 22.101], [2.416, 6.461, 23.195], [4.167, 4.044, 19.835], [0.662, 5.169, 23.564], [0.665, 3.798, 22.096], [0.708, 2.823, 18.489], [7.66, 5.171, 23.571], [2.407, 0.221, 19.465], [0.604, 8.233, 16.115], [7.666, 2.364, 23.625], [0.552, 9.322, 19.744], [5.915, 2.684, 21.81], [2.33, 1.625, 17.934], [7.666, 7.613, 23.625], [4.164, 7.61, 23.624], [7.664, 3.801, 22.099], [2.317, 4.122, 17.969], [9.411, 5.576, 19.488], [5.905, 0.218, 19.524], [7.859, 2.308, 16.176], [2.415, 2.682, 21.804], [4.163, 2.36, 23.623], [4.176, 8.034, 18.349], [7.66, -0.078, 23.574], [9.403, -0.038, 21.614], [5.716, 1.391, 17.693], [7.625, 6.55, 19.696], [0.668, 2.36, 23.623], [2.411, -0.043, 21.613], [2.442, 5.481, 19.508], [9.457, 7.014, 18.0], [5.947, 9.362, 18.049], [7.732, 2.895, 18.244], [2.521, 9.384, 17.94], [6.233, 7.61, 13.934], [5.752, 6.807, 17.997], [0.666, 9.048, 22.097], [9.414, 7.936, 21.81], [5.91, -0.039, 21.613], [0.662, -0.081, 23.566], [4.165, 3.799, 22.096], [2.412, 5.207, 21.612], [4.119, 6.616, 19.841], [9.449, 4.112, 18.042], [5.915, 6.462, 23.198], [5.909, 5.21, 21.612], [5.899, 5.436, 19.479], [9.017, 9.697, 17.646], [7.267, 7.381, 16.11], [4.166, -0.081, 23.569], [2.512, 6.834, 17.834], [5.916, 7.935, 21.81], [0.742, 6.576, 19.667], [9.403, 5.211, 21.612], [9.044, 0.696, 16.224], [9.364, 0.126, 19.502], [9.415, 2.686, 21.81], [2.415, 1.212, 23.196], [0.776, 8.006, 18.082], [4.165, 5.168, 23.568], [7.653, 4.064, 19.946], [0.667, 1.349, 19.86], [0.695, 4.085, 20.012], [2.331, 5.311, 15.566], [7.719, 9.343, 19.962], [9.344, 7.869, 14.488], [0.093, 3.548, 10.417], [4.688, 0.689, 14.854], [6.001, 4.003, 17.921], [4.82, 6.069, 15.428], [9.591, 1.621, 17.964], [5.863, -0.112, 16.271], [3.914, 7.721, 12.51], [6.494, 4.337, 15.185], [7.62, 7.934, 18.193], [6.863, 1.439, 13.16], [4.752, 8.602, 15.997], [2.425, 1.75, 14.119], [2.365, 9.453, 14.858], [4.175, 9.327, 19.956]]}, "run_times": ["melt and quench of 2 cells with the learned potential PET-MAD, 64 runs (161 atoms): 2,143 to 4,355 s each on 4 vCPUs (AMD EPYC, Intel Xeon).", "r²SCAN relaxation, 127 runs (161 atoms): 105 to 1,159 s each on 16 vCPUs (AMD EPYC, Intel Xeon).", "HSE06 single point, 4 runs (161 atoms): 403 to 1,160 s each on 16 vCPUs (AMD EPYC, Intel Xeon)."]}